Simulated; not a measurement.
{"formula": "AuGeSe", "space_group": "Pca2_1", "property": "electric field gradients and quadrupole couplings", "method": {"name": "r²SCAN", "program": "dft", "known_error": "These runs use's own PAW data, which differ from the ground state's."}, "notes": ["The gradients are for atoms at rest. Vzz is the tensor's principal value of largest size. A coupling is the size of eQVzz/h, for the isotope's tabulated quadrupole moment Q (Stone, IAEA, INDC(NDS)-0833, 2021).", "Spin–orbit coupling is left out, which can move the gradients at and beside Au. In our tests it moved some heavy elements' by next to nothing, and Bi's in Bi₂Se₃ by over half."], "caution": "Some of these results are doubtful; see the notes after them.", "structure": {"cell": {"a": 6.286, "b": 6.363, "c": 6.332}, "sites": [["Au", "4a", 0.0108, 0.2352, 0], ["Ge", "4a", 0.1096, 0.1321, 0.383], ["Se", "4a", 0.1142, 0.6383, 0.1047]], "relaxed_in": "r²SCAN", "starting_structure": "a calculated one from the Alexandria database"}, "values": {"sites": {"Au": {"Vzz_1e21_V_per_m2": -5.34, "asymmetry": 0.41, "Vzz_axis": "at 67° to its shortest bond (to Ge)", "isotope": "197Au", "quadrupole_coupling_size_MHz": 70.6, "highest_NQR_line_MHz": 36.3}, "Ge": {"Vzz_1e21_V_per_m2": 1.84, "asymmetry": 0.33, "isotope": "73Ge", "quadrupole_coupling_size_MHz": 8.73, "highest_NQR_line_MHz": 1.44}, "Se": {"Vzz_1e21_V_per_m2": -3.9, "asymmetry": 0.96}}}, "ground_state": {"method": "r²SCAN", "program": "dft", "energy_above_hull_meV_per_atom": 38, "magnetic_order": "none"}, "notes_on_the_results": {"notes": ["By Löwdin's projections in the DFT code, Au's d orbitals hold 9.49 electrons, and dxy + dx²−y² − (dxz + dyz)/2 − dz² is +0.01, with z along the axis of Vzz. These counts move charge from anions to cations, so they compare only between sites with like neighbours, and to about 0.03 electron. A positive imbalance makes Vzz more positive, but uneven p orbitals, which aren't counted, often outweigh it.", "The gradient at Au is less sure than the known error says. Those of linear gold(I) were 11 to 38% too small, and those of square-planar gold(III) up to 1.9 mm/s off, most of all where the measured one is near zero.", "At Ge and Se, a coarser mesh of k-points may change the gradient by up to a quarter, or by 0.04 × 10²¹ V/m² where it is small.", "Where the asymmetry is near 1, Vzz's sign and axis say little."]}, "run_times": {"this_property": ["r²SCAN single point with electric field gradients (12 atoms, 686 k-points): 3.1 min on 4 vCPUs (Intel Xeon).", "r²SCAN single point with electric field gradients on a coarser k-mesh as a check (12 atoms, 360 k-points): 94 s on 4 vCPUs (Intel Xeon).", "r²SCAN single point (12 atoms, 360 k-points): 27 s on 16 vCPUs (AMD EPYC).", "Together these used 26 vCPU-minutes."]}}